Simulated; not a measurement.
{"formula": "Li2ZrO3", "space_group": "C2/c", "property": "relaxed structure and ground state", "method": {"name": "PBE", "program": "dft", "in_general": "The crystal is relaxed with density functional theory in a plane-wave PAW code, using PBE, a GGA functional, with spin. DFT starts from a learned potential's guess (PET-MAD or PET-OMat) where that lies near the starting structure, and from the starting structure too where the guess goes far. A few collinear magnetic orders are tried wherever a moment survives, and the relaxation keeps the starting symmetry unless such an order lowers it. All this is at 0 K, for perfectly ordered crystals, without zero-point energy, spin–orbit coupling, a Hubbard U or long-range dispersion forces."}, "structure": {"cell": {"a": 5.457, "b": 9.073, "c": 5.456, "beta": 112.79}, "sites": [["Li", "4e", 0, 0.2402, 0.25], ["Li", "4e", 0, 0.9247, 0.25], ["Zr", "4e", 0, 0.5905, 0.25], ["O", "4c", 0.25, 0.25, 0], ["O", "8f", 0.2291, 0.4246, 0.5162]], "relaxed_in": "PBE", "starting_structure": "a calculated one from the Materials Project", "before_relaxation": {"space_group": "C2/c", "cell": {"a": 5.349, "b": 9.029, "c": 5.385, "beta": 111.78}, "sites": [["Li", "4e", 0, 0.2403, 0.25], ["Li", "4e", 0, 0.9242, 0.25], ["Zr", "4e", 0, 0.5913, 0.25], ["O", "4c", 0.25, 0.25, 0], ["O", "8f", 0.2321, 0.4241, 0.5117]]}}, "values": {"volume_Å3_per_atom": 10.38, "density_g_per_cm3": 4.08, "formation_energy_eV_per_atom": -2.733, "band_gap_eV": 3.94, "least_direct_gap_eV": 3.94, "magnetic_order": "none"}, "notes_on_the_results": {"notes": ["Relaxed Li₂ZrO₃: space group C2/c, 12 atoms in the primitive cell, 10.38 Å³ per atom, 4.08 g/cm³", "Neighbours: Li1 has 6 O (2 at 2.14, 2 at 2.25 and 2 at 2.27 Å) [LiO₆ octahedron, angles 84 to 96°]. Li2 has 6 O (2 at 2.05, 2 at 2.19 and 2 at 2.44 Å) [LiO₆ octahedron, uneven bonds, angles 85 to 97°]. Zr has 6 O (2 at 2.09, 2 at 2.11 and 2 at 2.13 Å) [ZrO₆ octahedron, angles 83 to 93°]. O1 has 2 Zr at 2.09 Å and 4 Li (2 at 2.19 and 2 at 2.27 Å). O2 has 4 Li at 2.05 to 2.44 Å and 2 Zr at 2.11 and 2.13 Å. The shortest Li–Li distance is 2.86 Å, Li–Zr 3.02 Å and Zr–Zr 3.18 Å.", "Formation energy: −2.733 eV per atom, from bcc Li (space group Im-3m), hcp Zr (space group P6_3/mmc) and O₂ molecules.", "Magnetism: no moments survive from a start with parallel spins.", "Band gap (PBE): 3.94 eV, direct, at the zone-boundary point k = (0, 1, 0). Here k is in the reciprocal axes of the conventional cell."]}, "run_times": {"this_calculation": ["PBE single point, 2 runs (12 atoms): 5 s (84 k-points, spin-polarised) and 6 s (288 k-points) on 4 vCPUs (AMD EPYC).", "PBE relaxation (12 atoms, 84 k-points, 8 steps): 8 s on 4 vCPUs (AMD EPYC).", "PBE single point with band energies, 2 runs (12 atoms, 84 k-points): 3 s (bands at 10 k-points) and 6 s (bands at 150 k-points) on 4 vCPUs (AMD EPYC).", "Together these used 1.9 vCPU-minutes."]}}